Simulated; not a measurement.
{"formula": "BaAgNbSe4", "space_group": "P2_1/m", "property": "band gap", "method": {"name": "HSE06, without phonons or spin–orbit coupling, but for the values that name the coupling", "program": "dft", "known_error": "In our tests on nine compounds of Cu with an early transition metal, HSE06 was usually too wide, by 0.3 eV on average, and in two such oxides of Ag it was within 0.25."}, "notes": ["HSE06's band edges were sought on its k-mesh, at points where the ground state's bands lie at or near their edges, and where its own levels pointed to a narrower gap. So a place that symmetry doesn't fix is usually taken from those bands, and is only rough.", "Coordinates of k are in the reciprocal axes of the conventional cell."], "structure": {"cell": {"a": 6.259, "b": 7.461, "c": 8.871, "beta": 104.79}, "sites": [["Ag", "2e", 0.1966, 0.25, 0.3533], ["Ba", "2e", 0.262, 0.25, 0.9206], ["Nb", "2e", 0.6958, 0.25, 0.3109], ["Se", "2e", 0.8526, 0.25, 0.0857], ["Se", "2e", 0.9611, 0.25, 0.5576], ["Se", "4f", 0.4562, -0.0065, 0.2737]], "relaxed_in": "r²SCAN+rVV10", "starting_structure": "a calculated one from the Alexandria database"}, "values": {"band_gap_eV": 2.1, "gap_type": "indirect", "valence_top_at": "zone-boundary point k = (0.5, 0, 0)", "conduction_bottom_at": "near k = (0, 0.13, 0)", "least_direct_gap_eV": 2.18, "least_direct_gap_at": "zone-boundary point k = (0.5, 0, −0.5)", "band_gap_with_spin_orbit_eV": 2.09}, "ground_state": {"method": "r²SCAN+rVV10", "program": "dft", "energy_above_hull_meV_per_atom": 70, "band_gap_eV": 1.58, "magnetic_order": "none"}, "notes_on_the_results": {"notes": ["The gap with spin–orbit coupling is HSE06's, less the 0.01 eV that the coupling takes from the gap in r²SCAN on this structure."]}, "run_times": {"this_property": ["HSE06 single point with band energies (14 atoms, 24 k-points, bands at 8 k-points): 35 s on 16 vCPUs (AMD EPYC).", "r²SCAN single point, 2 runs (14 atoms): 12 s (24 k-points) and 32 s (90 k-points) on 4 vCPUs (AMD EPYC).", "r²SCAN single point with band energies, 2 runs (14 atoms, 24 k-points): 12 s (bands at 85 k-points) and 12 s (bands at 43 k-points) on 16 vCPUs (AMD EPYC).", "r²SCAN single point with band energies (14 atoms, 24 k-points, bands at 10 k-points): 22 s on 4 vCPUs (AMD EPYC).", "r²SCAN+SOC single point with band energies (14 atoms, 24 k-points, with a search for the band edges over many further k-points): 25 s on 16 vCPUs (AMD EPYC).", "Together these used 27 vCPU-minutes.", "Of these, the runs added for a study of the band edges with spin–orbit coupling (methods run: r²SCAN, r²SCAN+SOC) used 17 vCPU-minutes.", "A calculation may also rest on runs that weren't added for it."]}}